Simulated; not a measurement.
{"formula": "ScCrO3", "space_group": "Pnma", "property": "core-level shift in X-ray photoemission", "of": {"line": "Cr 2p", "reference": "chromium, in space group 229"}, "method": {"name": "r²SCAN without a U or spin–orbit coupling, with a core electron taken out of one atom in a supercell of 80 atoms, and the valence electrons relaxed (ΔSCF). Our own script subtracts the reference crystal's result", "program": "VASP 6.6.1, with our DFT code and pydefect 0.10.1 for a charged supercell's images", "known_error": "Our only tests on magnets were ten lines of Fe, Co, Ni, NiO, Co₃Sn₂S₂, CuBi₂O₄ and VN (to which r²SCAN gives moments), of which divalent Cu's lay 1.5 eV below the measured one, and the others from 0.7 below to 0.4 above, while in ionic oxides without moments most lines were about 1 eV too high."}, "notes": ["The hole leaves the supercell charged. The screening part includes a correction of +0.38 eV for its periodic images, with the electrons' permittivity of 5.8 to 6.1 that our DFT code gives in PBEsol+U.", "Counted from the valence band's top, as the known error's measurements of such crystals are too, a shift tells as much of that top as of the atom's charge. Counted from the Fermi level, as most spectra are, the line would lie higher by up to that top's real distance from the conduction band. The top is r²SCAN's, whose error differs between kinds of state, so a small shift between two crystals with unlike tops may be the functional's.", "A positive shift is a higher binding energy than the reference's. The initial-state part is from the level's depth in the ground state, and the screening part is positive where the hole is screened less well than in the reference. Satellites, vibrations and surfaces are left out.", "The level's depth is from the crystal's own cell, and the screening part from two runs of the supercell with the same settings, with the hole and without. There the hole's atom is a species of its own, and the others may have softer PAW files.", "The reference was calculated at its measured structure.", "The remaining notes are on the crystal's structure and ground state.", "In our tests on oxides, the gap in r²SCAN with a U missed measured ones by 0.5 eV on average, and was about as often too wide as too narrow.", "r²SCAN+U can choose the wrong magnetic order, or give one to a crystal that really has none."], "structure": {"cell": {"a": 5.359, "b": 7.403, "c": 5.026}, "sites": [["Sc", "4c", 0.0718, 0.25, 0.4748], ["Cr", "4a", 0, 0, 0], ["O", "4c", 0.4395, 0.25, 0.6388], ["O", "8d", 0.1911, 0.5701, 0.6847]], "relaxed_in": "r²SCAN+U (U = 1 eV on Cr)", "starting_structure": "a calculated one from the Materials Project"}, "values": {"binding_energy_from_the_valence_band_top_eV": 574.99, "binding_energy_shift_eV": 0.73, "initial_state_part_eV": -1.34, "screening_part_eV": 2.08, "counted_from": "the valence band's top", "reference_counted_from": "the Fermi level"}, "ground_state": {"method": "r²SCAN+U", "program": "our DFT code", "energy_above_hull_meV_per_atom": 23, "magnetic_order": "antiferromagnetic"}, "notes_on_the_results": {"notes": ["The spins were started in the crystal's antiferromagnetic order, but without its U. The reference, chromium, is calculated with no moments allowed, so any shift includes what the moments themselves do. The calculated moment on Cr, if it is real, would split the line into a multiplet. That is left out, since the level is averaged over both spins, so a spectrum's tallest peak may lie elsewhere. The hole changes its atom's valence moment from 2.3 to 2.7 μB. A real line then has satellites, and this is the energy of its best screened part."]}, "run_times": {"this_property": ["Our DFT code, PBEsol+U DFPT permittivity and Born charges with their ground state (20 atoms, 96 k-points, further k-points of its own for the field's response, spin-polarised): 54 s on 16 vCPUs (AMD EPYC).", "pydefect, image-charge correction: 2 s on 4 vCPUs (AMD EPYC).", "Its runs, timed or not, include those on its reference."]}}